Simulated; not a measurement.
{"title": "Diffusion of La through NiSi₂, by Si vacancies", "series": ["Guests in NiSi₂, on the Si site", "La in silicides, on a non-metal's site"], "method": "Plane-wave PAW DFT in our DFT code, in a neutral periodic cell of the ideal crystal, of fixed size, at 0 K, with no zero-point energy or spin–orbit coupling. The learned potential PET-MAD-S 1.6 proposed starting structures, and gives none of the values. r²SCAN relaxed them with quicker settings: a 2×2×2 k-mesh, a smearing of 0.2 eV, coarser grids, larger cores for a host's late metals, and plane waves that fade out around 390 eV. r²SCAN's energies are single points at those structures, on a 5×5×5 mesh (interpolated from a coarser one) with that cutoff at 510 eV and a search for lower electronic and magnetic states, and are extrapolated from a smearing of 0.1 eV to none. PBEsol, RPBE and optB86b-vdW gave single points on the coarse mesh, with spin only where r²SCAN has moments and with those structures stretched to each one's own lattice, and take r²SCAN's correction for the mesh.", "search": "The potential found 12 forms and tried 28 paths between them. r²SCAN then made 12 relaxations, screened the saddles that could matter by single points, and made 3 climbing-image elastic bands, from bent starts. No saddle's vibrations were calculated. The search allows one vacancy, within 4.9 Å of the guest, and at most one host atom on a wrong site, so it leaves out clusters of vacancies. This is diffusion through the perfect lattice, while in a real film grain boundaries are often much faster.", "definitions": "The migration barrier is the highest saddle of the lowest path found on which the guest can travel without end, over the defect's lowest form. The pair has to travel as a whole, so the vacancy must also get round the guest, or leave it and come back. A binding energy is positive where the two attract. The activation energies are the highest saddle over the lone guest on its site, with and without the cost of making the vacancy, and hold at low temperature while few guests are paired. But where a vacancy costs less than the binding energy, most guests on these sites are paired in equilibrium, so the one with equilibrium vacancies counts from the pair, and equals the migration barrier. Clusters aren't allowed for. A guest that prefers another sort of site has to pay that difference too. A removed host atom goes to a reservoir at either of two limits. Each is where the host meets that pure element (face-centred cubic Ni; diamond-cubic Si) or, if that comes first, where the other element's vacancies cost nothing. Each method has its own limits, which are named as in r²SCAN. These are outer bounds, which ignore antisites, the host's other compounds and any that the guest would form. A relaxation volume is by how much the defect would swell a free crystal, and directions are on the conventional cell's three axes.", "known_errors": "Against measurements, the main method's activation energies with equilibrium vacancies, taken at a pure element's chemical potential or midway between the two and not at these records' narrower limits, were 51% off on average (2.25 eV, and at worst 101% too high, for Mo in MoSi₂) for 10 cases in TiC, ZrC, NbC, NiAl, MoSi₂, TiSi₂, CoSi₂ and TiN, and 9 were too high. That misses our mark for the values. The other functionals erred alike. The cell's size and the search's limits explain a part. The rest, which wasn't tested, is probably that real samples are off stoichiometry, and diffuse by clusters of defects or along boundaries. So diffusion in a real film may be many decades faster. The barrier wasn't checked apart from the other terms. In tests, a final mesh 1.6 times as dense moved 9 barriers by 0.01 eV on average (0.4% of their size, and 0.03 eV at most), and 21 vacancies' formation energies by 0.03 eV on average (1.4% of their size, and 0.13 eV at most). Cells of twice the size moved 14 barriers by 0.09 eV on average (3.0% of their size, and 0.39 eV at most), and 12 vacancies' formation energies by 0.07 eV on average (2.3% of their size, and 0.29 eV at most). VASP in our DFT code's place moved 7 barriers by 0.01 eV on average (0.3% of their size, and 0.02 eV at most), and 4 vacancies' formation energies by 0.01 eV on average (0.3% of their size, and 0.02 eV at most). The search can miss a lower path or form. Of 53 routes that a test searched again, twice as hard and with other potentials, 4 ended with a saddle or a resting form over 0.1 eV lower, and 2 with one that much higher, by up to 23% of the barrier. Binding energies are less sure in proportion. The denser mesh moved 7 of them by 0.03 eV on average (9% of their size, and 0.06 eV at most), and the larger cells moved 10 by 0.04 eV (10%, and 0.14 eV at most).", "doubts": ["Some of these results are doubtful; see the notes after them."], "host": {"name": "NiSi₂", "structure": "fluorite", "space_group": "Fm-3m (225)", "r²SCAN lattice constants, Å": [5.386, 5.386, 5.386], "r²SCAN bulk modulus, GPa": 161, "supercell": "192 sites, at least 15.23 Å from their images", "formation energy, eV per atom": {"r²SCAN": -0.35, "PBEsol": -0.45, "RPBE": -0.31, "optB86b-vdW": -0.33}, "r²SCAN mean Bader charges, e": {"Ni": -0.97, "Si": 0.49}, "r²SCAN chemical potentials, in eV from the pure elements'": {"Ni-rich (where Si vacancies cost nothing)": {"Ni": -0.71, "Si": -0.17}, "Si-rich": {"Ni": -1.05, "Si": 0.0}}}, "values": {"migration barrier, eV": {"r²SCAN": 2.14, "PBEsol": 1.83, "RPBE": 1.75, "optB86b-vdW": 1.81}, "vacancy's formation energy, eV": {"against pure Si": {"r²SCAN": 0.17, "PBEsol": 0.71, "RPBE": 0.59, "optB86b-vdW": 0.56}, "Ni-rich (where Si vacancies cost nothing)": {"r²SCAN": 0.0, "PBEsol": 0.03, "RPBE": 0.12, "optB86b-vdW": 0.07}, "Si-rich": {"r²SCAN": 0.17, "PBEsol": 0.71, "RPBE": 0.59, "optB86b-vdW": 0.56}}, "activation energy with equilibrium vacancies, eV": {"Ni-rich (where Si vacancies cost nothing)": {"r²SCAN": 2.14, "PBEsol": 1.83, "RPBE": 1.75, "optB86b-vdW": 1.81}, "Si-rich": {"r²SCAN": 2.14, "PBEsol": 1.83, "RPBE": 1.75, "optB86b-vdW": 1.81}}, "binding energy of the lowest pair, eV": {"r²SCAN": 3.14, "PBEsol": 2.88, "RPBE": 2.69, "optB86b-vdW": 2.77}, "activation energy at a fixed concentration of vacancies, eV": {"r²SCAN": -1.01, "PBEsol": -1.05, "RPBE": -0.94, "optB86b-vdW": -0.95}, "r²SCAN binding energy of a pair 4.66 Å apart, partly with the quicker settings, eV": -0.14, "directions": "That barrier is for travel in all three dimensions.", "agreement": "r²SCAN, PBEsol, RPBE and optB86b-vdW put the migration barrier from 1.75 to 2.14 eV, a spread of 18% of r²SCAN's value."}, "rates": {"about": "Each is log₁₀ of a rate in s⁻¹, as ν exp(−E/kT) with that functional's energy. ν is 4.3 THz, the frequency in a sine-shaped well of the limiting hop's r²SCAN height, length and mass. That leaves out the entropy and the number of equivalent hops, which can add two or more decades, and an error of 0.1 eV is 0.75 decades at 400 °C.", "one pair's passages over the highest saddle": {"100 °C": {"r²SCAN": -16.2, "PBEsol": -12.0, "RPBE": -11.0, "optB86b-vdW": -11.9}, "400 °C": {"r²SCAN": -3.4, "PBEsol": -1.0, "RPBE": -0.4, "optB86b-vdW": -0.9}, "800 °C": {"r²SCAN": 2.6, "PBEsol": 4.1, "RPBE": 4.4, "optB86b-vdW": 4.1}}}, "the lowest form, in r²SCAN": {"form": "The guest lies off the sites, 1.34 Å from the nearest. Empty sites: Si (1.3 Å from the guest), Si (1.4 Å from the guest).", "guest's nearest atoms' distances, Å": {"Ni": [2.43, 2.44], "Si": [3.08, 3.08, 3.08, 3.08, 3.08, 3.08, 3.08, 3.08]}, "guest's Bader charge, e": 1.38, "guest's Bader volume, Å³": 19.0, "guest's moment, μB": 0.0, "relaxation volume, Å³": 8.2, "atoms around the guest (x y z from it, Å)": "Ni 0.00 1.72 -1.72; Ni 0.00 -1.72 1.72; Si 1.36 2.76 -0.08; Si 1.36 -2.76 0.08; Si 1.36 0.08 -2.76; Si 1.36 -0.08 2.76; Si -1.37 2.76 -0.08; Si -1.37 -0.08 2.76; Si -1.37 0.08 -2.76; Si -1.37 -2.76 0.08; Ni 2.61 1.37 1.37; Ni 2.61 -1.38 -1.37; Ni -2.61 1.37 1.37; Ni -2.61 -1.38 -1.37"}, "the highest saddle, in r²SCAN": {"on a hop in which": "an atom of Si moves 2.17 Å and an atom of Ni moves 1.88 Å", "guest's nearest atoms' distances, Å": {"Ni": [2.65, 2.94, 3.19, 3.22], "Si": [2.89, 2.89, 2.92, 2.99, 3.15, 3.19, 3.28, 3.33, 3.43]}, "guest's Bader charge, e": 1.44, "guest's Bader volume, Å³": 19.7, "guest's moment, μB": 0.0, "relaxation volume, Å³": 8.1, "atoms around the guest (x y z from it, Å)": "Ni -0.18 -1.90 1.84; Si 1.22 -0.26 -2.61; Si -2.48 1.37 -0.58; Si 1.32 2.58 0.30; Ni -0.82 2.79 -0.40; Si -1.59 -0.27 -2.52; Si 1.18 -0.34 2.90; Ni 2.52 1.11 1.60; Si 1.15 -2.96 0.26; Ni 2.48 -1.66 -1.20; Si -1.54 -0.33 2.88; Si -1.51 -2.95 0.27; Si 1.13 2.30 -2.29"}, "path": {"about": "Energies here are r²SCAN's with the quicker settings, over form A, which is the lowest with the final ones. These hops can be repeated without end, and each round advances the guest by 1.9 Å along [1 1 0] on average.", "forms": {"A": {"energy, eV": 0.0, "form": "The guest lies off the sites, 1.34 Å from the nearest. Empty sites: Si (1.3 Å from the guest), Si (1.4 Å from the guest)."}, "B": {"energy, eV": 0.84, "form": "The guest lies off the sites, 1.43 Å from the nearest. Empty or shared sites: Si (1.4 Å from the guest), Si (1.4 Å from the guest), Ni (1.4 Å from the guest). An atom of Ni (3.3 Å from the guest) lies off the sites, 2.21 Å from an atom of Si."}, "C": {"energy, eV": 1.78, "form": "The guest lies off the sites, 1.03 Å from the nearest. Empty or shared sites: Si (1.0 Å from the guest), Ni (1.6 Å from the guest), Si (1.8 Å from the guest). An atom of Ni (3.1 Å from the guest) stands on a site of Si. An atom of Si (2.8 Å from the guest) lies off the sites, 2.23 Å from an atom of Ni."}, "D": {"energy, eV": 1.77, "form": "The guest lies off the sites, 0.72 Å from the nearest. Empty or shared sites: Si (0.7 Å from the guest), Ni (1.6 Å from the guest). An atom of Ni (3.1 Å from the guest) stands on a site of Si."}}, "hops": [{"from": "A", "to": "B", "in which": "an atom of Ni moves 1.78 Å", "top, eV": 1.01}, {"from": "B", "to": "C", "in which": "an atom of Si moves 2.17 Å and an atom of Ni moves 1.88 Å", "top, eV": 2.13}, {"from": "C", "to": "D", "in which": "an atom of Si moves 1.48 Å", "top, eV": 1.89}, {"from": "D", "to": "C", "in which": "an atom of Si moves 1.48 Å", "top, eV": 1.89}, {"from": "C", "to": "B", "in which": "an atom of Si moves 2.17 Å and an atom of Ni moves 1.88 Å", "top, eV": 2.13}, {"from": "B", "to": "A", "in which": "an atom of Ni moves 1.78 Å", "top, eV": 1.01}]}, "notes_on_the_results": {"doubts": ["A host atom's hop limits the path, and atoms can take wrong sites well under its top. Cycles with two host atoms on wrong sites weren't tried, so the barrier is an upper bound."]}, "run_times": ["r²SCAN relaxation of the perfect supercell, in our DFT code (192 atoms): 103 s on 16 vCPUs (AMD EPYC).", "r²SCAN single points at the full cutoff, on the fine mesh with a search for lower electronic states, and on the coarse mesh, in our DFT code, 6 runs (191 to 192 atoms): 65 to 71 s each on one H100.", "single points in PBEsol, RPBE, optB86b-vdW, in our DFT code, 4 runs (191 to 192 atoms): 13 to 30 s each on one H100.", "relaxations of a reference crystal or molecule in each functional, in our DFT code, 8 runs (1 to 8 atoms): 6 to 32 s each on 8 vCPUs (AMD EPYC).", "a search for forms and paths with the learned potential PET-MAD-S 1.6, which only proposes structures (191 atoms): 893 s on 16 vCPUs (Intel Xeon).", "a stretch of the search for the lowest path, which is many r²SCAN relaxations and elastic bands, in our DFT code (191 atoms): 129 s on one H100.", "a search for single sites' forms with the learned potential PET-MAD-S 1.6, which only proposes structures, 2 runs (191 to 192 atoms): 256 to 417 s each on 8 vCPUs (AMD EPYC).", "r²SCAN relaxations of one site, in our DFT code, 2 runs (191 to 192 atoms): 251 to 253 s each on 8 vCPUs (AMD EPYC, Intel Xeon 6975P-C)."]}